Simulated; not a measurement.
{"formula": "ScTa2Ir9", "space_group": "P4/mmm", "property": "Mössbauer parameters", "of": {"nucleus": "193Ir"}, "method": {"name": "r²SCAN", "program": "dft", "known_error": "These runs use's own PAW data, which differ from the ground state's."}, "notes": ["Spin–orbit coupling is left out, which can move the gradients at and beside Ta and Ir. In our tests it moved some heavy elements' by next to nothing, and Bi's in Bi₂Se₃ by over half."], "caution": "Some of these results are doubtful; see the notes after them.", "values": {"sites": {"Ir1": {"isomer_shift_mm_per_s": 0.51, "quadrupole_splitting_mm_per_s": -0.92, "Vzz_1e21_V_per_m2": -5.99, "asymmetry": 0, "Vzz_axis": "along c"}, "Ir2": {"isomer_shift_mm_per_s": 0.47, "quadrupole_splitting_mm_per_s": -0.24, "Vzz_1e21_V_per_m2": -1.45, "asymmetry": 0.61, "Vzz_axis": "at right angles to c"}, "Ir3": {"isomer_shift_mm_per_s": 0.56, "quadrupole_splitting_mm_per_s": -0.29, "Vzz_1e21_V_per_m2": -1.9, "asymmetry": 0, "Vzz_axis": "along c"}, "Ir4": {"isomer_shift_mm_per_s": 0.64, "quadrupole_splitting_mm_per_s": -0.59, "Vzz_1e21_V_per_m2": -3.85, "asymmetry": 0.05, "Vzz_axis": "at right angles to c"}}, "mean_isomer_shift_mm_per_s": 0.57}, "structure": {"cell": {"a": 3.906, "c": 11.706}, "sites": [["Sc", "1a", 0, 0, 0], ["Ta", "2g", 0, 0, 0.3306], ["Ir", "1c", 0.5, 0.5, 0], ["Ir", "2e", 0, 0.5, 0.5], ["Ir", "2h", 0.5, 0.5, 0.3351], ["Ir", "4i", 0, 0.5, 0.1713]], "relaxed_in": "r²SCAN", "starting_structure": "a guess, made by putting other elements into another crystal's structure, and relaxing or resizing it with learned potentials"}, "ground_state": {"method": "r²SCAN", "program": "dft", "energy_above_hull_meV_per_atom": 0, "magnetic_order": "none"}, "notes_on_the_results": {"notes": ["The parameters are for atoms at rest. Velocities are for the γ ray of 73 keV. The splitting has the sign of eQVzz, for the ground level's tabulated quadrupole moment Q of +751 mb (Stone, IAEA, INDC(NDS)-0833, 2021). A site's number counts its element's sites in the structure's order.", "At Ir1, a coarser mesh of k-points changes the quadrupole splitting by 0.05 mm/s.", "At Ir3, a coarser mesh of k-points changes the quadrupole splitting by 0.03 mm/s.", "By Löwdin's projections in the DFT code, Ir1's d orbitals hold 7.96 electrons, and dxy + dx²−y² − (dxz + dyz)/2 − dz² is +0.13, with z along the axis of Vzz; Ir3's d orbitals hold 7.89 electrons, and dxy + dx²−y² − (dxz + dyz)/2 − dz² is +0.03, with z along the axis of Vzz; Ir4's d orbitals hold 7.91 electrons, and dxy + dx²−y² − (dxz + dyz)/2 − dz² is +0.06, with z along the axis of Vzz. These counts move charge from anions to cations, so they compare only between sites with like neighbours, and to about 0.03 electron. A positive imbalance makes Vzz more positive, but uneven p orbitals, which aren't counted, often outweigh it.", "The isomer shift is against Ir metal, from the density at the nucleus by a straight line that is fitted to the measured shifts of 7 sites. So few sites make the known error itself unsure, and five of them are complex ions, which we calculated in salts of our own choice."]}, "run_times": {"this_property": ["r²SCAN single point with electric field gradients (12 atoms, 1,024 k-points): 92 s on 4 vCPUs (Intel Xeon).", "r²SCAN single point with electric field gradients on a coarser k-mesh as a check (12 atoms, 486 k-points): 52 s on 4 vCPUs (Intel Xeon).", "r²SCAN single point (12 atoms, 486 k-points): 33 s on 4 vCPUs (AMD EPYC).", "Together these used 12 vCPU-minutes."]}}